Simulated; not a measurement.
{"formula": "HfVF6", "space_group": "Fm-3m", "property": "Bader charges", "method": {"name": "r²SCAN+U (U = 1 eV on V), with Bader's analysis of the density", "program": "our DFT code", "known_error": "In our tests on over 100 crystals, our DFT code's and VASP's mean charges of an element differed by 0.01 e in the median, and by about 0.3 e at most, in perchlorates, where our DFT code's match a calculation with all the electrons."}, "notes": ["A Bader charge is not an oxidation state: in a salt it's usually smaller, and in an alloy it also counts how the atoms share the space.", "Our own script averages the atoms' charges, and gives any maximum of the density on a bond between two like atoms of a non-metal or metalloid to those atoms.", "The values leave out spin–orbit coupling.", "The remaining notes are on the crystal's structure and ground state.", "In our tests on five chlorides and bromides, the gap in r²SCAN with a U was up to 1.5 eV too narrow. We have tested no fluoride, whose gap may be several eV too narrow.", "r²SCAN+U can choose the wrong magnetic order, or give one to a crystal that really has none."], "values": {"mean_charges_e": {"Hf": 2.93, "V": 1.69, "F": -0.77}, "mean_basin_volumes_Å3": {"Hf": 9.8, "V": 10.4, "F": 16.5}}, "structure": {"cell": {"a": 8.143}, "sites": [["Hf", "4a", 0, 0, 0], ["V", "4b", 0.5, 0.5, 0.5], ["F", "24e", 0.2456, 0, 0]], "relaxed_in": "r²SCAN+U (U = 1 eV on V)", "starting_structure": "a measured one from the Crystallography Open Database"}, "ground_state": {"method": "r²SCAN+U", "program": "our DFT code", "energy_above_hull_meV_per_atom": 0, "magnetic_order": "antiferromagnetic"}, "notes_on_the_results": {"notes": ["The basins leave out 12% of the cell, where the density is under 0.001 electrons per bohr³."]}, "run_times": {"this_property": ["Our DFT code, r²SCAN+U single point with Bader charges (16 atoms, 216 k-points, spin-polarised): 12 s on 16 vCPUs (AMD EPYC)."]}}